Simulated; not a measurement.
{"defect": "a vacancy of O", "place": "7.0 Å from the electrode's outer plane at interface 1, in the amorphous HfO₂", "stack": "amorphous HfO₂ between Ti₃AlC(001) electrodes", "series": ["A vacancy of O, in a stack of amorphous HfO₂ between Ti₃AlC(001) electrodes, by its depth"], "model": "The clean cell has 285 atoms and an area of 139 Å², with sides of 11.8 and 11.8 Å. It repeats the electrode and the oxide with no vacuum, so it's a shorted capacitor with two interfaces, whose outer planes of metal are 18.5 Å apart. The electrode is 5 atomic planes of cubic antiperovskite Ti₃AlC(001), ending in its planes of Ti and Al, as a stand-in for TiAlC. It has r²SCAN's lattice. The oxide has its exact formula, with no further oxygen for the electrode. So thin a glass lies partly in layers along the electrodes. The learned potential PET-MAD melted the oxide and cooled it over 19 ps to its bulk's density, with springs that kept the electrode whole and the layers from mixing. r²SCAN took the lowest of 3 such stacks, tried 14 local disturbances on it (none of the last round lowered it by over 0.06 eV), and relaxed its atoms and period. It is one model, and a real interface has many structures. A barrier comes from a straight line through the oxide's inner potentials, extended towards the metal, though in a glass they can bend. ", "method": "Plane-wave PAW DFT, with waves that fade out about a cutoff of 510 eV and end at 561, a shifted 2×2×1 k-mesh and 0.2 eV of Gaussian smearing, extrapolated to none. The meta-GGA r²SCAN and the screened hybrid HSE06 each relaxed all the atoms, and the meta-GGA LAK is a single point on r²SCAN's structures. Each functional's last run had a search for lower electronic states, and a free spin unless a note says otherwise. A hybrid gives the oxide the widest gap of these, and is the least suited to the metal. The learned potential PET-MAD relaxed 11 starts at this site. r²SCAN relaxed 3 of the resulting forms and the unrelaxed site, and then the lowest with its ions moved as for a higher and a lower charge. HSE06 began from r²SCAN's lowest, from any near rival of another charge, from the unrelaxed site, and with those moves if a level lay near the Fermi level. Before r²SCAN's lowest form was chosen, another learned potential relaxed 64 distortions of the best so far, and r²SCAN relaxed 1 of the new forms that it gave. The lattice is the clean stack's. Every formation energy includes r²SCAN's step to a 4×4×1 mesh, which is +0.00 eV. The oxide's band edges are its bulk's in the same functional, lined up by the potential at its inner atoms. A glass's lie in the tails of its bands. The cell is neutral, so any charge on the defect comes from the electrodes, whose Fermi level sets it. Every value is for this cell's 7.2 × 10¹³ defects per cm², with no correction to a lone defect. Inside the oxide that density favours smaller charges, lowers a positive defect's levels and raises a negative one's. No value has vibrations or temperature.", "known_errors": "Against 10 measured barriers for electrons, in stacks with stoichiometric interfaces, HSE06 was 1.34 eV off on average (42% of their size), mostly too low. That failed our check, as it did no better between like cases than predicting no change. Against 8 measured barriers for electrons, in stacks with oxidised interfaces, HSE06 was 0.80 eV off on average (25% of their size), mostly too low. That failed our check, as it did no better between like cases than predicting no change. A defect's shift of the barrier had the measured sign in 9 of 9 cases in HSE06, as a median over sites, though 7 of those medians were under 0.1 eV. No formation energy or size of a shift was checked. Where this model's barriers differ from a real gate's, a defect inside the oxide can take another charge there, and its energy differs by about its charge times that. In r²SCAN, doubling the cell's area (at one k-point) lowered the formation energies of charged defects inside the oxide by 0.07 to 0.21 eV in HfO₂ (four cases, averaging 3.5% of their mean size) and by 0.4 to 0.5 eV in SiO₂ (three, 23%). It moved two in amorphous Al₂O₃ by −0.1 and +0.7 eV, the second of which had rebuilt the small cell's glass, and two at an interface by up to 0.06 eV. A harder search, from other random starts, agreed within 0.02 eV in 22 of 23 sampled cases, and lowered one O vacancy in a glass by 1.4 eV (23%). Both used only PET-MAD. Further starts from another learned potential lowered 5 of 50 cases by over 0.1 eV, by a median of 0.4 eV (19%) and up to 4.8, and the method says whether this case had those. No search annealed, so a lower form can still be missed, above all in a glass.", "notes": ["In r²SCAN the oxide's inner atoms hold a little charge at the Fermi level, in the tails of the electrode's states or in states of their own.", "With a free spin HSE06 makes a false magnet of this electrode (0.10 μB on its average atom), which its values here include."], "conventions": "A formation energy exchanges atoms with O₂ molecules. Edges and peaks count from the Fermi level, and the near atoms' places from the defect, with z rising through the oxide from interface 1 to 2. The barrier runs from the Fermi level to the oxide's conduction edge, and HSE06's is for its own relaxed stack. The bands' shift fades towards a far electrode because the two are shorted. A peak is one in the density of Kohn–Sham states on the oxide's atoms near the defect, between −5 and +2.8 eV, and isn't a charge transition level. An orbital of both spins that lay wholly on those atoms would count as two states. The defect's charge state counts from the clean site, and is inferred from the count of electrons, the spin and the electrode's gain of Bader electrons, where those agree. Other charge states are given if they were found within 0.7 eV in r²SCAN, or 0.35 in HSE06. The electrode's gain is a tenth to four fifths of the charge, since the oxide's polarisation offsets part of it, and its outer layer can take part. The energy of moving this site's O atom elsewhere is the vacancy's formation energy plus that of the O in its new place, in a separate cell with r²SCAN's structure, so the two don't interact. A negative scavenging energy means that the electrode's interior would take it. An O that is added at the interface often takes another's site and pushes that one along it or into the oxide, so its energy depends on this model's structure.", "the_site_in_the_clean_stack_in_r²SCAN": [{"atom": "O267", "bonds_angstrom": ["Hf 2.07", "Hf 2.20", "Hf 2.22", "Hf 2.39"], "bader_charge": -1.36}], "formation_energy_eV": {"HSE06": 6.09, "LAK": 6.39, "r²SCAN": 6.41}, "inferred_charge_state": {"HSE06": "0", "LAK": "0", "r²SCAN": "0"}, "other_charge_states_found_eV_higher": {"LAK": {"+2": 0.48}, "r²SCAN": {"+2": 0.39}}, "scavenging_energies_eV": {"between the electrode's inner atoms": {"HSE06": 1.87, "LAK": 2.33, "r²SCAN": 2.04}, "in a vacancy of C that the electrode already has": {"HSE06": 0.51, "LAK": 0.93, "r²SCAN": 0.55}}, "moving_its_O_to_the_nearer_interface_eV": {"HSE06": 1.37, "LAK": 1.68, "r²SCAN": 1.48}, "electron_barrier_of_the_clean_interface_eV": {"HSE06": 1.23, "LAK": 0.94, "r²SCAN": 0.91}, "agreement_of_the_functionals": {"formation_energy": "the same sign in all, with a spread of 0.32 eV, or 5% of its mean size"}, "relaxed_structure": {"HSE06": {"bonds_angstrom": {"Hf150": {"O224": 2.03, "O122": 2.08, "O244": 2.1, "O232": 2.14, "O283": 2.37, "O213": 2.41}, "Hf155": {"O208": 2.05, "O198": 2.14, "O122": 2.15, "O109": 2.24, "O197": 2.27, "O164": 2.3, "O270": 2.69}, "Hf118": {"O270": 2.01, "O109": 2.05, "O213": 2.17, "O195": 2.18, "O177": 2.24, "O114": 2.34, "O190": 2.53}, "Hf183": {"O191": 2.02, "O126": 2.07, "O190": 2.1, "O213": 2.21, "O285": 2.23, "O169": 2.27, "O244": 2.4}}, "distances_across_the_vacancy_angstrom": {"Hf150–Hf183": {"now": 3.29, "clean": 3.33}, "Hf155–Hf118": {"now": 3.27, "clean": 3.34}, "Hf150–Hf155": {"now": 3.34, "clean": 3.38}, "Hf118–Hf183": {"now": 3.5, "clean": 3.45}, "Hf150–Hf118": {"now": 3.32, "clean": 3.46}, "Hf155–Hf183": {"now": 4.54, "clean": 4.49}}, "new_bonds_between_host_atoms_angstrom": {"Hf150–O213": 2.41}, "largest_move_of_a_host_atom_angstrom": {"within 5 Å": 0.29, "beyond": 0.07}, "near_atoms_angstrom": {"Hf150": [-1.7, -0.18, 0.91], "Hf118": [-0.03, -1.4, -1.68], "Hf155": [-0.09, 1.83, -1.2], "O213": [-0.45, -2.16, 0.31], "O122": [-1.8, 1.73, 0.1], "Hf183": [1.23, -1.5, 1.59], "O109": [-1.06, 0.22, -2.41], "O285": [1.55, 0.66, 2.05], "O270": [1.43, -0.13, -2.24], "O190": [2.09, -1.69, -0.32], "O164": [2.12, 1.64, -0.57], "O244": [-0.58, -0.35, 2.67], "O224": [-2.71, -1.38, -0.38], "Hf239": [3.16, -0.19, -1.28], "Hf279": [2.94, 1.87, 1.25], "O171": [-0.93, 2.59, 2.57], "Hf139": [0.36, 1.33, 3.56], "O198": [0.19, 3.8, -0.41], "O208": [0.66, 2.24, -3.06], "O232": [-3.13, 0.8, 2.16], "O191": [0.19, -2.66, 2.87], "O283": [-2.61, -1.93, 2.23], "O195": [-1.61, -2.59, -2.59], "O197": [-1.75, 2.75, -2.44], "O177": [0.99, -3.34, -2.11], "O114": [0.35, -1.41, -3.99], "O126": [2.55, -1.59, 3.18], "O169": [2.1, -3.58, 1.38]}}, "r²SCAN": {"bonds_angstrom": {"Hf150": {"O224": 2.03, "O122": 2.07, "O244": 2.08, "O232": 2.14, "O283": 2.4, "O213": 2.43}, "Hf155": {"O208": 2.04, "O198": 2.15, "O122": 2.16, "O109": 2.23, "O197": 2.27, "O164": 2.28, "O270": 2.71}, "Hf118": {"O270": 2.02, "O109": 2.05, "O195": 2.15, "O213": 2.17, "O177": 2.24, "O114": 2.33, "O190": 2.53}, "Hf183": {"O191": 2.01, "O126": 2.07, "O190": 2.1, "O213": 2.22, "O285": 2.23, "O169": 2.3, "O244": 2.4}}, "distances_across_the_vacancy_angstrom": {"Hf150–Hf183": {"now": 3.27, "clean": 3.32}, "Hf155–Hf118": {"now": 3.28, "clean": 3.34}, "Hf150–Hf155": {"now": 3.33, "clean": 3.37}, "Hf118–Hf183": {"now": 3.48, "clean": 3.42}, "Hf150–Hf118": {"now": 3.34, "clean": 3.49}, "Hf155–Hf183": {"now": 4.52, "clean": 4.44}}, "new_bonds_between_host_atoms_angstrom": {"Hf150–O213": 2.43}, "largest_move_of_a_host_atom_angstrom": {"within 5 Å": 0.35, "beyond": 0.08}}}, "other_minima_without_the_electronic_search": {"HSE06": [{"eV_higher": 0.46}], "r²SCAN": [{"eV_higher": 0.39}]}, "electrons": {"HSE06": {"oxide_edges_nearest_the_defect_in_the_clean_stack_eV": {"valence": -4.44, "conduction": 1.12}, "those_edges_as_the_layer_of_defects_shifts_them_eV": {"valence": -4.44, "conduction": 1.12}, "peaks_that_it_adds_in_that_gap": [{"eV": -1.19, "state": "filled", "states_on_the_near_atoms": 1.8, "mostly_on": ["Hf150", "Hf155", "Hf118"]}], "bader_electrons_gained_by_the_electrode": -0.03, "bader_charges": {"Hf150": 2.09, "Hf155": 2.53, "Hf118": 2.5, "Hf183": 2.73}, "their_changes_from_the_clean_stack": {"Hf150": -0.62, "Hf155": -0.27, "Hf118": -0.24, "Hf183": -0.06}, "spin_on_the_near_atoms_muB": 0.0, "shift_of_the_oxide's_bands_eV_by_distance_from_that_interface": {"4 Å": 0.0, "7 Å": 0.0, "10 Å": 0.01, "12 Å": 0.01, "15 Å": 0.0}}, "LAK": {"oxide_edges_nearest_the_defect_in_the_clean_stack_eV": {"valence": -3.75, "conduction": 0.83}, "those_edges_as_the_layer_of_defects_shifts_them_eV": {"valence": -3.72, "conduction": 0.87}, "peaks_that_it_adds_in_that_gap": [{"eV": -0.96, "state": "filled", "states_on_the_near_atoms": 1.7, "mostly_on": ["Hf150", "Hf155", "Hf118"]}], "bader_electrons_gained_by_the_electrode": -0.02, "bader_charges": {"Hf150": 2.04, "Hf155": 2.54, "Hf118": 2.53, "Hf183": 2.72}, "their_changes_from_the_clean_stack": {"Hf150": -0.67, "Hf155": -0.26, "Hf118": -0.22, "Hf183": -0.06}, "spin_on_the_near_atoms_muB": 0.0, "shift_of_the_oxide's_bands_eV_by_distance_from_that_interface": {"4 Å": 0.0, "7 Å": 0.04, "10 Å": 0.03, "12 Å": 0.01, "15 Å": 0.0}}, "r²SCAN": {"oxide_edges_nearest_the_defect_in_the_clean_stack_eV": {"valence": -3.64, "conduction": 0.8}, "those_edges_as_the_layer_of_defects_shifts_them_eV": {"valence": -3.61, "conduction": 0.83}, "peaks_that_it_adds_in_that_gap": [{"eV": -0.84, "state": "filled", "states_on_the_near_atoms": 1.7, "mostly_on": ["Hf150", "Hf155", "Hf118"]}], "bader_electrons_gained_by_the_electrode": -0.02, "bader_charges": {"Hf150": 2.06, "Hf155": 2.48, "Hf118": 2.46, "Hf183": 2.67}, "their_changes_from_the_clean_stack": {"Hf150": -0.6, "Hf155": -0.27, "Hf118": -0.23, "Hf183": -0.07}, "spin_on_the_near_atoms_muB": 0.0, "shift_of_the_oxide's_bands_eV_by_distance_from_that_interface": {"4 Å": 0.0, "7 Å": 0.03, "10 Å": 0.02, "12 Å": 0.01, "15 Å": 0.0}}}, "run_times": ["search of the defect's forms with the learned potential PET-MAD, 5 runs (284 to 286 atoms): 180 to 795 s each on 16 vCPUs (AMD EPYC, Intel Xeon).", "relaxation with r²SCAN (285 atoms): 162 s on 16 vCPUs (AMD EPYC).", "single point with r²SCAN, 8 runs (284 to 286 atoms): 2,310 to 4,754 s each on 32 vCPUs (AMD EPYC, Intel Xeon).", "relaxation with r²SCAN, 22 runs (284 to 286 atoms): 930 to 3,264 s each on 32 vCPUs (AMD EPYC, Intel Xeon).", "relaxations with a learned potential, and not DFT, 5 runs (284 to 286 atoms): 6 to 15 s each on one shared H100.", "single point with r²SCAN, 6 runs (284 to 286 atoms): 103 to 148 s each on one H200.", "single point with HSE06, 9 runs (284 to 286 atoms): 103 to 978 s each on one H200.", "relaxation with HSE06, 6 runs (284 to 285 atoms): 163 to 355 s each on one H200.", "single point with LAK, 7 runs (284 to 286 atoms): 2,694 to 4,913 s each on 32 vCPUs (AMD EPYC, Intel Xeon).", "survey of an interstitial's places with the learned potential PET-MAD, 2 runs (286 atoms): 98 to 179 s each on 16 vCPUs (AMD EPYC, Intel Xeon).", "single point with PBEsol, 5 runs (284 to 286 atoms): 959 to 1,430 s each on 32 vCPUs (AMD EPYC, Intel Xeon)."]}